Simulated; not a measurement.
{"series": "A free film of polar orthorhombic (Pca2₁) ZrO2 with (101) faces, 8 layers of cations thick, at its crystal's own lattice, with 4 × (H2O taken up) on each face of the cell", "what_changes": "what cancels the polarisation's bound charge", "about": "These values are gathered from the members' own records, and the series may have further members that aren't given here. A pair of members is compared in the methods that have both. The methods disagree on it if two put it in opposite orders, each by more than any stated margin, and it's otherwise too close to tell if one is within that margin. Signs are counted likewise. A percentage is null where the mean size is within the margin. Agreement between methods doesn't show that they're right.", "quantities": [{"quantity": "the film's energy over the compound's usual crystal, against free H2O at 0 K, in meV per cation", "methods_and_checks": [{"for": ["nothing"], "about": "Single points, in VASP unless another code is named, on r²SCAN+rVV10 structures that the learned potential PET-MAD searched, at 0 K with static nuclei. One-shot HSE06 is HSE06's energy and levels on r²SCAN+rVV10's orbitals, without self-consistency. r²SCAN+rVV10's adsorption energies of water, with no vibrations, against 10 heats measured on oxides' powders: 39% off on average (our mark is 25%), and 10 are too large in size; the changes between them are 59% off (mark 50%), and 26 of 33 go the right way. This missed our marks. r²SCAN+rVV10's adsorption energies of water and ammonia, with no vibrations, against 6 from thermal desorption off single faces of TiO2 and MgO: 24% off on average (our mark is 25%), and 5 are too large in size; the changes between them are 40% off (mark 50%), and 6 of 6 go the right way. This met our marks. r²SCAN+rVV10's surface energies with water, against 7 measured on powders: 62% off on average (our mark is 25%), and 0 are too large in size; the changes between them are 92% off (mark 50%), and 13 of 17 go the right way. This missed our marks. A search with twice the effort, from another seed, found a lower form, by over 0.02 J/m², in 3 of 34 films with an ending or moved ions that keep their phase. The largest gain was 0.09 J/m², or 8% of their mean surface energy. The records give the forms so found, but a film with no such start may have missed as much."}, {"for": ["1 × (H⁺ taken off on the polarisation's positive face and H⁺ added on its negative one)"], "about": "Single points, in VASP unless another code is named, on r²SCAN+rVV10 structures that the learned potential PET-MAD searched, at 0 K with static nuclei. One-shot HSE06 is HSE06's energy and levels on r²SCAN+rVV10's orbitals, without self-consistency. It hasn't been checked against measurements. A search with twice the effort, from another seed, found a lower form, by over 0.02 J/m², in 3 of 34 films with an ending or moved ions that keep their phase. The largest gain was 0.09 J/m², or 8% of their mean surface energy. The records give the forms so found, but a film with no such start may have missed as much."}], "members": [{"member": "nothing", "note": "A film that we count as having left this phase is 0.31 J/m² lower in r²SCAN+rVV10. Its faces have over 11 μC/cm² of uncancelled charge. Any faces with which it leaves its phase are passed over, so its faces needn't be those that it has at other thicknesses. The bare film that its change counts from is only metastable, 0.24 J/m² over one that has left the phase, in r²SCAN+rVV10. Some of its molecules are on no cation, and its levels depend on how those are turned, so they aren't compared.", "r²SCAN+rVV10": -56.7, "r²SCAN": -49.0, "PBEsol": -68.6, "LDA": -192.7, "one-shot HSE06": -3.9}, {"member": "1 × (H⁺ taken off on the polarisation's positive face and H⁺ added on its negative one)", "note": "The bare film that its change counts from is only metastable, 0.24 J/m² over one that has left the phase, in r²SCAN+rVV10. Some of its molecules are on no cation, and its levels depend on how those are turned, so they aren't compared.", "r²SCAN+rVV10": -115.9, "r²SCAN": -95.5, "PBEsol": -119.5, "LDA": -262.2, "one-shot HSE06": -24.7}], "agreement": {"margin": 3.0, "all methods": {"on_each_member's_sign": {"agree": 2, "disagree": 0}, "on_each_pair's_order": {"agree": 1, "disagree": 0}}, "r²SCAN against r²SCAN+rVV10": {"on_each_member's_sign": {"agree": 2, "disagree": 0}, "on_each_pair's_order": {"agree": 1, "disagree": 0}, "mean_difference": 14.1, "mean_absolute_difference_as_percent_of_the_mean_size": 16.3, "mean_absolute_difference_in_changes_between_members_as_percent_of_their_mean_size": 21.5}, "PBEsol against r²SCAN+rVV10": {"on_each_member's_sign": {"agree": 2, "disagree": 0}, "on_each_pair's_order": {"agree": 1, "disagree": 0}, "mean_difference": -7.75, "mean_absolute_difference_as_percent_of_the_mean_size": 9.0, "mean_absolute_difference_in_changes_between_members_as_percent_of_their_mean_size": 14.0}, "LDA against r²SCAN+rVV10": {"on_each_member's_sign": {"agree": 2, "disagree": 0}, "on_each_pair's_order": {"agree": 1, "disagree": 0}, "mean_difference": -141.0, "mean_absolute_difference_as_percent_of_the_mean_size": 163.6, "mean_absolute_difference_in_changes_between_members_as_percent_of_their_mean_size": 17.4}, "one-shot HSE06 against r²SCAN+rVV10": {"on_each_member's_sign": {"agree": 2, "disagree": 0}, "on_each_pair's_order": {"agree": 1, "disagree": 0}, "mean_difference": 72.0, "mean_absolute_difference_as_percent_of_the_mean_size": 83.4, "mean_absolute_difference_in_changes_between_members_as_percent_of_their_mean_size": 64.9}}}, {"quantity": "the polar shift in the film's middle, as a percentage of the crystal's", "methods_and_checks": ["Single points, in VASP unless another code is named, on r²SCAN+rVV10 structures that the learned potential PET-MAD searched, at 0 K with static nuclei. One-shot HSE06 is HSE06's energy and levels on r²SCAN+rVV10's orbitals, without self-consistency. It hasn't been checked against measurements. A search with twice the effort, from another seed, found a lower form, by over 0.02 J/m², in 3 of 34 films with an ending or moved ions that keep their phase. The largest gain was 0.09 J/m², or 8% of their mean surface energy. The records give the forms so found, but a film with no such start may have missed as much. With hydrogen on the faces, the levels depend on which of several nearly tied arrangements is lowest. In 33 of our first 94 watered films with several forms, those within 0.1 eV of each other differed by over 0.5 eV in the vacuum's step, and by up to 1.9 eV, or 30% of an ionisation energy."], "members": [{"member": "nothing", "note": "A film that we count as having left this phase is 0.31 J/m² lower in r²SCAN+rVV10. Its faces have over 11 μC/cm² of uncancelled charge. Any faces with which it leaves its phase are passed over, so its faces needn't be those that it has at other thicknesses. The bare film that its change counts from is only metastable, 0.24 J/m² over one that has left the phase, in r²SCAN+rVV10. Some of its molecules are on no cation, and its levels depend on how those are turned, so they aren't compared.", "r²SCAN+rVV10": 48.0}, {"member": "1 × (H⁺ taken off on the polarisation's positive face and H⁺ added on its negative one)", "note": "The bare film that its change counts from is only metastable, 0.24 J/m² over one that has left the phase, in r²SCAN+rVV10. Some of its molecules are on no cation, and its levels depend on how those are turned, so they aren't compared.", "r²SCAN+rVV10": 106.0}]}]}